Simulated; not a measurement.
{"formula": "La3ZrSb5", "space_group": "P6_3/mcm", "property": "relaxed structure and formation energy", "method": {"name": "r²SCAN+rVV10", "program": "dft", "known_error": "On compounds with a large volume per atom in our tests, it missed measured formation enthalpies by 0.06 eV per atom and volumes by 1.7% on average. Its competing phases and elements may have used one too. Put on one zero, their energies agreed within 0.13 meV per atom in nine of ten, but about one magnetic run in fifty ended in another state."}, "notes": ["A learned potential took the relaxation's first steps, and DFT finished it. No distortion of lower symmetry was looked for, except any that an order of spins or orbitals brings, so the crystal may be unstable against one.", "The values with spin–orbit coupling rest on a further run, with no atom moved. All the others leave it out.", "The hull is built from a list of measured and predicted phases of these elements, in the same method. Most of those were relaxed by a learned potential and then loosely by DFT, which in a few left the potential's cell as it was.", "In our tests the cohesive energies of 22 transition metals missed by 0.4 eV per atom on average, and a compound carries its elements' errors in proportion.", "The states at the Fermi level are averaged over about 0.1 eV.", "A label such as Sb1 counts that element's sites, in the structure's order.", "Our list of phases has no other structure of this formula, so none was compared."], "values": {"formation_energy_eV_per_atom": -1.25, "energy_above_hull_meV_per_atom": 0, "cohesive_energy_eV_per_atom": 4.88, "band_gap_eV": 0.0, "states_at_fermi_level_per_eV_per_atom": 0.35, "unenhanced_sommerfeld_coefficient_mJ_per_K2_per_mol_of_atoms": 0.82, "density_g_per_cm3": 7.24, "volume_Å3_per_atom": 28.46, "magnetic_order": "none", "formation_energy_with_spin_orbit_eV_per_atom": -1.258, "band_gap_with_spin_orbit_eV": 0.0, "states_at_fermi_level_with_spin_orbit_per_eV_per_atom": 0.33, "dimensions_of_bonding": 3, "is_polar": false, "nearest_neighbours_Å": {"Zr–Sb": 2.96, "Sb–Sb": 3.19, "La–Sb": 3.26}, "neighbours": {"La": "9 Sb (2 at 3.26, 6 at 3.40 and 1 at 3.45 Å) and 2 La at 3.90 Å", "Zr": "6 Sb at 2.96 Å and 2 Zr at 3.19 Å", "Sb1": "2 Sb at 3.19 Å and 6 La at 3.40 Å", "Sb2": "2 Zr at 2.96 Å (65° apart) and 5 La (2 at 3.26, 2 at 3.40 and 1 at 3.45 Å)"}, "lowest_mixture_of_other_formulas": [{"formula": "LaSb", "space_group": "Fm-3m", "share_of_atoms": 0.667, "formation_energy_eV_per_atom": -1.52, "structure_is_from": "the Materials Project"}, {"formula": "ZrSb2", "space_group": "Pnnm", "share_of_atoms": 0.333, "formation_energy_eV_per_atom": -0.661, "structure_is_from": "the Materials Project"}], "energy_above_that_mixture_meV_per_atom": -16}, "structure": {"cell": {"a": 9.634, "c": 6.373}, "sites": [["La", "6g", 0.3829, 0, 0.25], ["Zr", "2b", 0, 0, 0], ["Sb", "4d", "1/3", "2/3", 0], ["Sb", "6g", 0.7414, 0, 0.25]], "relaxed_in": "r²SCAN+rVV10", "before_relaxation": {"source": "a calculated one from the Materials Project", "space_group": "P6_3/mcm", "cell": {"a": 9.743, "c": 6.339}, "sites": [["La", "6g", 0.381, 0, 0.25], ["Zr", "2b", 0, 0, 0], ["Sb", "4d", "1/3", "2/3", 0], ["Sb", "6g", 0.7423, 0, 0.25]]}}, "measured": ["The measured Debye temperature is 233 K, from the low-temperature heat capacity, on a single crystal (Ogasawara, thesis, 2019)."], "notes_on_the_results": {"notes": ["The formation energy is relative to double hcp La, ω-Zr (lower in r²SCAN+rVV10 than its usual form) and rhombohedral Sb.", "The relaxed crystal is itself among the listed phases, one from the Materials Project, and the Materials Project or the COD lists a sample in its space group.", "No lower state came from starting with parallel spins."]}, "run_times": {"relaxation_and_ground_state": ["r²SCAN+rVV10 single point, 2 runs (18 atoms): 15 s (96 k-points, light settings) and 31 s (36 k-points, spin-polarised) on 4 vCPUs (AMD EPYC).", "r²SCAN+rVV10 single point, 3 runs (18 atoms): from 13 s to 13 s (both of those: 96 k-points, spin-polarised, light settings) on 16 vCPUs (AMD EPYC), summing to 39 s.", "r²SCAN+rVV10 relaxation, 2 runs (18 atoms): 22 s (200 k-points, 4 steps) and 29 s (96 k-points, 6 steps) on 16 vCPUs (AMD EPYC).", "r²SCAN+rVV10 single point with band energies (18 atoms, 96 k-points, bands at 72 k-points): 24 s on 16 vCPUs (AMD EPYC).", "r²SCAN+rVV10 single point with density of states (18 atoms, 45 k-points, 360-point k-mesh for the density of states): 15 s on 16 vCPUs (AMD EPYC).", "r²SCAN+rVV10+SOC single point with density of states (18 atoms, 45 k-points, 360-point k-mesh for the density of states): 44 s on 16 vCPUs (AMD EPYC).", "Together these used 49 vCPU-minutes."]}}